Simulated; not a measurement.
{"formula": "Sr3V2H2O5", "space_group": "Immm", "property": "altermagnetism and spin splitting", "method": {"name": "r²SCAN", "program": "dft", "known_error": "Its classing of a given order agreed with a second analysis for all 137 antiferromagnets in our tests, so it is as sure as the calculated order and structure."}, "notes": ["The remaining notes are on the crystal's structure and ground state.", "r²SCAN can choose the wrong magnetic order, or give one to a crystal that really has none."], "caution": "The crystal's structure or ground state is in some doubt; see the notes after the results.", "structure": {"cell": {"a": 3.66, "b": 3.908, "c": 20.593}, "sites": [["Sr", "2a", 0, 0, 0], ["Sr", "4i", 0, 0, 0.1861], ["V", "4i", 0, 0, 0.4035], ["O", "2c", 0.5, 0.5, 0], ["O", "4i", 0, 0, 0.3071], ["O", "4j", 0.5, 0, 0.0951], ["H", "4j", 0.5, 0, 0.4037]], "relaxed_in": "r²SCAN", "starting_structure": "a calculated one from the Materials Cloud three-dimensional crystals database, as copied in the data set Massive Atomic Diversity"}, "values": {"is_altermagnet": false, "largest_spin_moment_within_a_sphere_μB": 1.27}, "ground_state": {"method": "r²SCAN", "program": "dft", "energy_above_hull_meV_per_atom": 0, "magnetic_order": "antiferromagnetic"}, "notes_on_the_results": {"notes": ["In the calculated order, spins are opposed in all of the V–V pairs at 3.66 Å and in all at 3.91 Å. The real crystal's pattern can be another.", "It isn't an altermagnet, since a translation takes one spin's atoms to the other's, which makes the two spins' bands the same at every k-point. None of the orders that were searched is one.", "The remaining notes are on the crystal's structure and ground state.", "Without a U, the gap in r²SCAN of a compound with moments on an open d shell can be several times too narrow."]}}